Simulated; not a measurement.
{"formula": "NH4Al(CO3)(OH)2", "space_group": "Pnma", "property": "band gap", "method": {"name": "HSE06, without phonons or spin–orbit coupling, but for the values that name the coupling", "program": "dft"}, "structure": {"cell": {"a": 5.7, "b": 6.488, "c": 11.863}, "sites": [["N", "4c", 0.2324, 0.25, 0.1041], ["H", "4c", 0.0561, 0.25, 0.0833], ["H", "4c", 0.334, 0.25, 0.0323], ["H", "8d", 0.2334, 0.6225, 0.6541], ["H", "8d", 0.2384, 0.5279, 0.8338], ["Al", "4c", 0.484, 0.25, 0.7504], ["C", "4c", 0.2375, 0.25, 0.5387], ["O", "4c", 0.0373, 0.25, 0.5911], ["O", "4c", 0.2424, 0.25, 0.4317], ["O", "4c", 0.4313, 0.25, 0.5945], ["O", "8d", 0.2337, 0.058, 0.7664]], "relaxed_in": "r²SCAN+rVV10", "starting_structure": "a calculated one from the Materials Cloud three-dimensional crystals database, as copied in the data set Massive Atomic Diversity"}, "values": {"band_gap_eV": 7.39, "gap_type": "direct", "valence_top_at": "Γ", "conduction_bottom_at": "Γ", "least_direct_gap_eV": 7.39, "band_gap_with_spin_orbit_eV": 7.39}, "ground_state": {"method": "r²SCAN+rVV10", "program": "dft", "energy_above_hull_meV_per_atom": 0, "band_gap_eV": 5.98, "magnetic_order": "none"}, "notes_on_the_results": {"notes": ["Spin–orbit coupling doesn't change the gap in r²SCAN on this structure, and so is taken not to change HSE06's."], "on_the_method": {"known_error": "In our tests on 19 crystals other than halides to which it gave over 6 eV, HSE06 missed the measured gap, mostly an edge of absorption, by 0.65 eV on average, and was usually too narrow."}}, "run_times": {"this_property": ["HSE06 single point with band energies (56 atoms, 18 k-points, bands at 6 k-points): 45 s on 16 vCPUs (AMD EPYC).", "r²SCAN single point (56 atoms, 24 k-points): 20 s on 4 vCPUs (AMD EPYC).", "r²SCAN single point (56 atoms, 100 k-points): 12 s on 16 vCPUs (AMD EPYC).", "r²SCAN single point with band energies, 2 runs (56 atoms, 24 k-points): 8 s (bands at 4 k-points) and 15 s (bands at 47 k-points) on 16 vCPUs (AMD EPYC).", "r²SCAN+SOC single point with band energies (56 atoms, 24 k-points, with a search for the band edges over many further k-points): 23 s on 16 vCPUs (AMD EPYC).", "Together these used 29 vCPU-minutes.", "Of these, the runs added for a study of the band edges with spin–orbit coupling (methods run: r²SCAN, r²SCAN+SOC) used 17 vCPU-minutes.", "A calculation may also rest on runs that weren't added for it."]}}